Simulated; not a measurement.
{"formula": "CaSn2O4", "space_group": "Imma", "property": "Bader charges", "method": {"name": "r²SCAN, with Bader's analysis of the density", "program": "our DFT code", "known_error": "In our tests on over 100 crystals, our DFT code's and VASP's mean charges of an element differed by 0.01 e in the median, and by about 0.3 e at most, in perchlorates, where our DFT code's match a calculation with all the electrons."}, "notes": ["Sites are numbered by element in the order of the structure's list, and are given only where an element's atoms differ by 0.05 e or more.", "A Bader charge is not an oxidation state: in a salt it's usually smaller, and in an alloy it also counts how the atoms share the space.", "Our own script averages the atoms' charges, and gives any maximum of the density on a bond between two like atoms of a non-metal or metalloid to those atoms.", "The values leave out spin–orbit coupling.", "The remaining notes are on the crystal's structure and ground state.", "The gap in r²SCAN is typically 20 to 30% too narrow, by our tests."], "caution": "The crystal's structure or ground state is in some doubt; see the notes after the results.", "values": {"mean_charges_e": {"Ca": 1.61, "Sn": 1.93, "O": -1.37}, "charges_of_unlike_sites_e": {"Sn1": 2.49, "Sn2": 1.37}, "mean_basin_volumes_Å3": {"Ca": 12.2, "Sn": 17.0, "O": 15.3}}, "structure": {"cell": {"a": 6.241, "b": 7.549, "c": 9.138}, "sites": [["Ca", "4a", 0, 0, 0], ["Sn", "4c", 0.25, 0.25, 0.25], ["Sn", "4e", 0, 0.25, 0.6297], ["O", "8h", 0, 0.0687, 0.2475], ["O", "8i", 0.2452, 0.25, 0.0195]], "relaxed_in": "r²SCAN", "starting_structure": "a calculated one from the Alexandria database"}, "ground_state": {"method": "r²SCAN", "program": "our DFT code", "energy_above_hull_meV_per_atom": 119, "magnetic_order": "none"}, "notes_on_the_results": {"notes": ["The remaining notes are on the crystal's structure and ground state.", "Learned potentials relaxed some other structures of this formula and put them higher, and DFT didn't calculate them, so one may still be lower."]}, "run_times": {"this_property": ["Our DFT code, r²SCAN single point with Bader charges (14 atoms, 192 k-points): 19 s on 4 vCPUs (AMD EPYC)."]}}